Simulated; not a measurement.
{"formula": "Cu2HgSiSe3S", "space_group": "Cm", "property": "point defect", "of": {"defect": "Al on Si's site"}, "method": {"name": "HSE06 supercell at one k-point, with the atoms held where r²SCAN left them after a search in PBEsol, and corrected for its size", "program": "VASP 6.6.1, with our DFT code for the band gap and the permittivities, and pydefect 0.10.1 for the correction", "known_error": "Only two deep acceptors' levels were checked, which were 0.06 and 0.13 eV deeper than measured."}, "notes": ["Charges from +1 to −1 were calculated, in a supercell of 48 atoms whose images lie 10.5 Å apart. There, at one mean-value k-point, away from Γ, VASP relaxed eight defect structures with PBEsol, and then, with r²SCAN, the best at each charge that the defect held. A relaxation stops, often at its first step in the second functional, once it is predicted to gain under 4 meV more in the first or 8 meV in the second, and that gain is counted. One that runs out of steps may have up to 50 meV left. The size correction (after Kumagai and Oba) uses a static permittivity of 11.7 to 16.2 by axis, from our DFT code's perturbation theory with r²SCAN. That functional gives this crystal a direct gap of only 0.37 eV, so the permittivity is a rough one, from a coarse k-mesh that avoids the points of high symmetry.", "Only the nearest neighbours are listed, so longer bonds may be left out.", "A shallow level's depth isn't the hybrid's own, since the model takes its mass and permittivity from the study in r²SCAN.", "The remaining notes are on the crystal's structure and ground state.", "r²SCAN puts Cu's and Ag's filled d levels too high, so such a compound's gap is typically 0.6 to 1.1 eV too narrow, and can close."], "caution": "Some of these results are doubtful; see the notes after them.", "values": {"host_band_gap_eV": 1.08, "stable_charges": [0, -1], "transition_levels": [{"charges": "0/-1", "above_valence_band_eV": 0.05, "below_conduction_band_eV": 1.03, "kind": "shallow acceptor"}]}, "structure": {"cell": {"a": 8.026, "b": 8.051, "c": 6.669, "beta": 126.51}, "sites": [["Cu", "4b", 0, 0.2351, 0], ["Hg", "2a", 0.501, 0, 0.4883], ["Si", "2a", 1.0006, 0, 0.4774], ["Se", "2a", 0.6435, 0, 0.2122], ["Se", "4b", 0.1289, 0.2204, 0.7511], ["S", "2a", 0.0912, 0, 0.2314]], "relaxed_in": "r²SCAN", "starting_structure": "a calculated one from the Open Quantum Materials Database"}, "ground_state": {"method": "r²SCAN", "program": "our DFT code", "energy_above_hull_meV_per_atom": 11, "magnetic_order": "none"}, "notes_on_the_results": {"notes": ["VASP then ran HSE06 on two of the defect's structures and on the perfect cell, with the atoms held. Those are the states that were stable in r²SCAN or might become so, and the hybrid hasn't tested any other charge. The valence-band top is the perfect cell's highest level, moved by r²SCAN's step from its k-point to the true top, and the gap of 1.1 eV is HSE06's by our DFT code. These values leave out spin–orbit coupling, which narrows the ground state's gap by 0.02 eV.", "As the Fermi level rises through the gap, the defect's charge goes from 0 to −1. (0/−1) is shallow: no deeper state of its hole was found, and a hydrogen-like model with a calculated band mass of 0.7 free-electron masses binds it by roughly 0.047 eV. No positive state was found to be stable in the gap.", "Counting from the valence-band top, the study from r²SCAN's energies, in the same gap, has (0/−1) shallow, about 0.047 eV from the valence-band top by a hydrogen-like model.", "At a charge of −1, it has 1 S at 2.25 Å and 3 Se at 2.37 Å, where Si had 1 S at 2.15 Å and 3 Se at 2.30 Å.", "In HSE06 some of the charge is in a band at a charge of 0, so that state is left out.", "These further numbers aren't settled. A state at a charge of 0 isn't counted, since some of the charge is in a band. If it is counted, then by HSE06's own states, at 0 and −1, (0/−1) lies 0.12 eV above the valence-band top. The energy of so spread a hole depends on the cell. At its one k-point, the perfect crystal's highest filled level lies 0.20 eV below the valence-band top, and the hole gains up to 0.13 eV by exchange with itself."]}, "run_times": {"this_property": ["Our DFT code, r²SCAN single point (8 atoms, 60 k-points): 10 s on 4 vCPUs (AMD EPYC).", "Our DFT code, HSE06 single point with band energies (8 atoms, 100 k-points, bands at 3 k-points): 93 s on 16 vCPUs (AMD EPYC).", "Our DFT code, r²SCAN single point with band energies (8 atoms, 5×5×5 k-mesh, bands at 4 k-points): 16 s on 4 vCPUs (AMD EPYC).", "Our DFT code, r²SCAN DFPT permittivity and Born charges with their ground state (8 atoms, 60 k-points): 2.7 min on 16 vCPUs (AMD EPYC).", "Our DFT code, r²SCAN DFPT Γ-point phonons with their ground state (8 atoms, 60 k-points): 16 min on 16 vCPUs (AMD EPYC).", "pydefect, finite-size charge corrections, 8 runs: 2 to 3 s each on 4 vCPUs, summing to 23 s.", "Its runs, timed or not, include those on the perfect crystal, and the semilocal search for the defect's structures."]}}